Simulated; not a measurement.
{"formula": "CdS", "space_group": "F-43m", "property": "the elastic constants, and the bulk, shear and Young's moduli", "method": {"name": "small strains, starting from the crystal as relaxed in r²SCAN+rVV10", "program": "our DFT code", "run_in": "r²SCAN+rVV10", "as_run": ["Our DFT code strained the relaxed crystal, in r²SCAN+rVV10."], "in_general": "The cell is strained slightly along each independent direction, its atoms are relaxed, and the elastic constants are read from the stresses, in the ground state's own method and magnetic order. The moduli are Hill's means for a dense polycrystal at 0 K. They say how a perfect crystal gives at first, and nothing of when it yields or breaks. Our DFT code, VASP or ABINIT gives the forces and stresses, and our own scripts fit the constants to them. Outside our DFT code they also relax the atoms, and they correct VASP's stress for its cutoff."}, "notes": ["Our DFT code strained the relaxed crystal, in r²SCAN+rVV10."], "values": {"bulk_modulus_in_GPa": 63, "shear_modulus_in_GPa": 16, "Young's_modulus_in_GPa": 44}, "structure": {"cell": {"a": 5.851}, "sites": [["Cd", "4a", 0, 0, 0], ["S", "4c", 0.25, 0.25, 0.25]], "relaxed_in": "r²SCAN+rVV10", "starting_structure": "a measured one from the Crystallography Open Database"}, "notes_on_the_results": {"notes": ["Elastic constants in GPa (atoms relaxed under strains of about 1%): C₁₁ = 74.3, C₁₂ = 57.4, C₄₄ = 24.7.", "A polycrystal, by Hill's mean: bulk modulus 63.0 GPa, shear modulus 16.1 GPa, Young's modulus 44.4 GPa, Poisson's ratio 0.38."]}, "run_times": {"this_calculation": ["Our DFT code, r²SCAN+rVV10 relaxation in a fixed cell for the elastic constants, 2 runs (2 atoms, 7×7×7 k-mesh, 3 steps): 26 to 31 s each on 4 vCPUs (Intel Xeon)."]}}